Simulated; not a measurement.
{"formula": "Li20Si3P3S23Cl", "space_group": "Pm", "property": "electric field gradients and quadrupole couplings", "method": {"name": "r²SCAN", "program": "dft", "known_error": "In our tests on 74 crystals, 83 quadrupole couplings of various elements lay typically 10% from the measured ones, and within 25% four times in five, though small ones can be far off."}, "notes": ["The gradients are for atoms at rest. Vzz is the tensor's principal value of largest size. A coupling is the size of eQVzz/h, for the isotope's tabulated quadrupole moment Q (Stone, IAEA, INDC(NDS)-0833, 2021). A site's number counts its element's sites in the structure's order.", "The remaining notes are on the crystal's structure and ground state.", "The gap in r²SCAN is typically 20 to 30% too narrow, by our tests."], "caution": "Some of these results are doubtful; see the notes after them.", "values": {"sites": {"Li1": {"Vzz_1e21_V_per_m2": 0.091, "asymmetry": 0.4, "isotope": "7Li", "quadrupole_coupling_size_MHz": 0.088, "highest_NQR_line_MHz": 0.045}, "Li2": {"Vzz_1e21_V_per_m2": -0.081, "asymmetry": 0.15, "isotope": "7Li", "quadrupole_coupling_size_MHz": 0.078, "highest_NQR_line_MHz": 0.039}, "Li3": {"Vzz_1e21_V_per_m2": 0.046, "asymmetry": 0.89, "isotope": "7Li", "quadrupole_coupling_size_MHz": 0.045, "highest_NQR_line_MHz": 0.025}, "Li4": {"Vzz_1e21_V_per_m2": 0.064, "asymmetry": 0.34, "isotope": "7Li", "quadrupole_coupling_size_MHz": 0.062, "highest_NQR_line_MHz": 0.032}, "Li5": {"Vzz_1e21_V_per_m2": -0.058, "asymmetry": 0.85, "isotope": "7Li", "quadrupole_coupling_size_MHz": 0.056, "highest_NQR_line_MHz": 0.031}, "Li6": {"Vzz_1e21_V_per_m2": -0.159, "asymmetry": 0.43, "isotope": "7Li", "quadrupole_coupling_size_MHz": 0.153, "highest_NQR_line_MHz": 0.079}, "Li7": {"Vzz_1e21_V_per_m2": -0.086, "asymmetry": 0.99, "isotope": "7Li", "quadrupole_coupling_size_MHz": 0.083, "highest_NQR_line_MHz": 0.048}, "Li8": {"Vzz_1e21_V_per_m2": -0.106, "asymmetry": 0.92, "isotope": "7Li", "quadrupole_coupling_size_MHz": 0.103, "highest_NQR_line_MHz": 0.058}, "Li9": {"Vzz_1e21_V_per_m2": -0.155, "asymmetry": 0.08, "isotope": "7Li", "quadrupole_coupling_size_MHz": 0.15, "highest_NQR_line_MHz": 0.075}, "Li10": {"Vzz_1e21_V_per_m2": 0.101, "asymmetry": 0.65, "isotope": "7Li", "quadrupole_coupling_size_MHz": 0.097, "highest_NQR_line_MHz": 0.052}, "Li11": {"Vzz_1e21_V_per_m2": -0.103, "asymmetry": 0.48, "isotope": "7Li", "quadrupole_coupling_size_MHz": 0.1, "highest_NQR_line_MHz": 0.052}, "Li12": {"Vzz_1e21_V_per_m2": 0.066, "asymmetry": 0.94, "isotope": "7Li", "quadrupole_coupling_size_MHz": 0.064, "highest_NQR_line_MHz": 0.036}, "Si1": {"Vzz_1e21_V_per_m2": -1.78, "asymmetry": 0.63}, "Si2": {"Vzz_1e21_V_per_m2": 7.48, "asymmetry": 0.06}, "Si3": {"Vzz_1e21_V_per_m2": -0.35, "asymmetry": 0.72}, "P1": {"Vzz_1e21_V_per_m2": -0.38, "asymmetry": 0.92}, "P2": {"Vzz_1e21_V_per_m2": 0.075, "asymmetry": 0.83}, "P3": {"Vzz_1e21_V_per_m2": -1.51, "asymmetry": 0.74}, "S1": {"Vzz_1e21_V_per_m2": 12.3, "asymmetry": 0.23, "isotope": "33S", "quadrupole_coupling_size_MHz": 20.7, "highest_NQR_line_MHz": 10.4}, "S2": {"Vzz_1e21_V_per_m2": 9.48, "asymmetry": 0.19, "isotope": "33S", "quadrupole_coupling_size_MHz": 15.9, "highest_NQR_line_MHz": 8.0}, "S3": {"Vzz_1e21_V_per_m2": 10.3, "asymmetry": 0.2, "isotope": "33S", "quadrupole_coupling_size_MHz": 17.2, "highest_NQR_line_MHz": 8.66}, "S4": {"Vzz_1e21_V_per_m2": 10.5, "asymmetry": 0.15, "isotope": "33S", "quadrupole_coupling_size_MHz": 17.7, "highest_NQR_line_MHz": 8.86}, "S5": {"Vzz_1e21_V_per_m2": 9.65, "asymmetry": 0.08, "isotope": "33S", "quadrupole_coupling_size_MHz": 16.2, "highest_NQR_line_MHz": 8.11}, "S6": {"Vzz_1e21_V_per_m2": 19.0, "asymmetry": 0.08, "isotope": "33S", "quadrupole_coupling_size_MHz": 31.9, "highest_NQR_line_MHz": 16.0}, "S7": {"Vzz_1e21_V_per_m2": 19.7, "asymmetry": 0.12, "isotope": "33S", "quadrupole_coupling_size_MHz": 33.0, "highest_NQR_line_MHz": 16.6}, "S8": {"Vzz_1e21_V_per_m2": 19.5, "asymmetry": 0.14, "isotope": "33S", "quadrupole_coupling_size_MHz": 32.8, "highest_NQR_line_MHz": 16.4}, "S9": {"Vzz_1e21_V_per_m2": 19.7, "asymmetry": 0.11, "isotope": "33S", "quadrupole_coupling_size_MHz": 33.1, "highest_NQR_line_MHz": 16.6}, "S10": {"Vzz_1e21_V_per_m2": 19.7, "asymmetry": 0.05, "isotope": "33S", "quadrupole_coupling_size_MHz": 33.1, "highest_NQR_line_MHz": 16.6}, "S11": {"Vzz_1e21_V_per_m2": 18.7, "asymmetry": 0.13, "isotope": "33S", "quadrupole_coupling_size_MHz": 31.4, "highest_NQR_line_MHz": 15.7}, "S12": {"Vzz_1e21_V_per_m2": 18.9, "asymmetry": 0.06, "isotope": "33S", "quadrupole_coupling_size_MHz": 31.7, "highest_NQR_line_MHz": 15.8}, "S13": {"Vzz_1e21_V_per_m2": 20.1, "asymmetry": 0.01, "isotope": "33S", "quadrupole_coupling_size_MHz": 33.8, "highest_NQR_line_MHz": 16.9}, "S14": {"Vzz_1e21_V_per_m2": 18.9, "asymmetry": 0.12, "isotope": "33S", "quadrupole_coupling_size_MHz": 31.7, "highest_NQR_line_MHz": 15.9}, "S15": {"Vzz_1e21_V_per_m2": 10.1, "asymmetry": 0.31, "isotope": "33S", "quadrupole_coupling_size_MHz": 17.0, "highest_NQR_line_MHz": 8.64}, "S16": {"Vzz_1e21_V_per_m2": 11.6, "asymmetry": 0.38, "isotope": "33S", "quadrupole_coupling_size_MHz": 19.4, "highest_NQR_line_MHz": 9.95}, "S17": {"Vzz_1e21_V_per_m2": 11.4, "asymmetry": 0.18, "isotope": "33S", "quadrupole_coupling_size_MHz": 19.2, "highest_NQR_line_MHz": 9.64}, "Cl": {"Vzz_1e21_V_per_m2": 12.8, "asymmetry": 0.21, "Vzz_axis": "towards a neighbouring Si", "isotope": "35Cl", "quadrupole_coupling_size_MHz": 25.4, "highest_NQR_line_MHz": 12.8}}}, "structure": {"cell": {"a": 8.766, "b": 8.8, "c": 12.642, "beta": 90.47}, "sites": [["Li", "1a", 0, 0, 0], ["Li", "1a", 0.0287, 0, 0.4769], ["Li", "1b", 0.5194, 0.5, 0.8565], ["Li", "1b", 0.4991, 0.5, 0.3544], ["Li", "2c", 0.2472, 0.2611, 0.417], ["Li", "2c", 0.2731, 0.1802, 0.166], ["Li", "2c", 0.2648, 0.2466, 0.9198], ["Li", "2c", 0.3515, 0.2224, 0.6736], ["Li", "2c", 0.7437, 0.1876, 0.188], ["Li", "2c", 0.7619, 0.2403, 0.7214], ["Li", "2c", 0.7647, 0.2404, 0.9532], ["Li", "2c", 0.7745, 0.2612, 0.4305], ["Si", "1a", 0.0097, 0, 0.237], ["Si", "1a", 0.0248, 0, 0.7517], ["Si", "1a", 0.5148, 0, 0.9262], ["P", "1b", 0.0103, 0.5, 0.4258], ["P", "1b", 0.5073, 0.5, 0.1029], ["P", "1b", 0.5132, 0.5, 0.602], ["S", "1a", 0.202, 0, 0.6433], ["S", "1a", 0.2209, 0, 0.3276], ["S", "1a", 0.3059, 0, 0.0098], ["S", "1a", 0.7013, 0, 0.0329], ["S", "1a", 0.8091, 0, 0.3372], ["S", "1b", 0.1952, 0.5, 0.3285], ["S", "1b", 0.3169, 0.5, 0.0072], ["S", "1b", 0.3255, 0.5, 0.6949], ["S", "1b", 0.7055, 0.5, 0.0175], ["S", "1b", 0.7117, 0.5, 0.6868], ["S", "1b", 0.8146, 0.5, 0.3363], ["S", "2c", 0.0175, 0.3084, 0.519], ["S", "2c", 0.5036, 0.3137, 0.2006], ["S", "2c", 0.5085, 0.3028, 0.5118], ["S", "2c", 0.5261, 0.1989, 0.8311], ["S", "2c", 0.997, 0.2024, 0.8363], ["S", "2c", 1.0058, 0.1997, 0.1448], ["Cl", "1a", 0.8185, 0, 0.6423]], "relaxed_in": "r²SCAN", "starting_structure": "a calculated one from the Materials Project"}, "ground_state": {"method": "r²SCAN", "program": "dft", "energy_above_hull_meV_per_atom": 50, "magnetic_order": "none"}, "notes_on_the_results": {"notes": ["By Löwdin's projections, Cl's p orbital along the axis of Vzz holds 1.65 electrons, and the two across it 1.92 each on average. These counts move charge from anions to cations, so they compare only between sites with like neighbours, and to about 0.03 electron. In our tests such counts followed large changes of a gradient, but not always those of about 10%.", "Where the asymmetry is near 1, Vzz's sign and axis say little.", "The remaining notes are on the crystal's structure and ground state.", "The crystal's relaxation moved far from the starting structure.", "Learned potentials relaxed some other structures of this formula and put them higher, and DFT didn't calculate them, so one may still be lower."]}, "run_times": {"this_property": ["r²SCAN single point with electric field gradients (50 atoms, 36 k-points): 33 s on 16 vCPUs (Intel Xeon).", "r²SCAN single point (50 atoms, 36 k-points): 45 s on 16 vCPUs (Intel Xeon).", "Together these used 21 vCPU-minutes."]}}